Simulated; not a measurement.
{"step": "SiHCl3* → SiHCl2* + Cl*", "covered_by": "Cl*, 6 in the cell, or 5.7 a nm²", "face": "δ-Ni₂Si(100)", "about": "Part of a network of reactions for the thermal atomic layer deposition of Ni2Si on itself. The slab was cut from the crystal at rev-vdW-DF2's lattice (a = 5.016, b = 3.715, c = 7.040 Å), and is 6.9 Å thick, with its lowest 44% of atoms held and Ni outermost. In rev-vdW-DF2 it had the lowest surface energy, by only 1 to 3%, of 57 endings of 9 low-index faces that aren't polar, each in its smallest cell, at chemical potentials midway between those of the film's equilibria with its two neighbouring solids. In rev-vdW-DF2's tests of this slab with Cl, CO and an adatom, a finer k-mesh than the energies' moved an energy of adsorption by up to 0.007 eV (0.5%), a wider cell (where the site was the same) by 0.009 eV (0.7%), and more held layers by 0.07 eV (5.0%), where the percentages are of those energies' mean size. The film is taken to be this form of the crystal, though it may grow in another, or be amorphous.", "method": "Plane-wave PAW DFT in our DFT code. rev-vdW-DF2 made the structures and vibrations, from starts that learned potentials proposed, and r²SCAN+rVV10, optB88-vdW and RPBE are single points on those structures. optB88-vdW is close kin to rev-vdW-DF2, so their agreement shows little. RPBE has no dispersion, so it binds large fragments too weakly, to the slab and to each other. A star marks what is adsorbed. Energies are electronic, with no zero-point energy unless they say so. PET-MAD ran with D3 dispersion. The slab is Ni48Si24, with its lowest 32 atoms held, in a cell of 1.05 nm² by 25 Å, with a dipole correction. Its k-mesh is 2×2 shifted for structures and 3×3 for energies, which are extrapolated from a Gaussian smearing of 0.2 eV. Each energy had a search for lower electronic states. rev-vdW-DF2's also tested for a magnet, and the other methods have spin only where it found one. In a bond or a structure the slab's atoms are marked (s) and the layer's (l), and z is from the slab's highest atom under the layer alone. Atoms count as bonded within 1.22 times the sum of their covalent radii plus 0.1 Å, and hollows of different stacking aren't told apart. Wavenumbers are with the slab held still, so by the reduced mass the stretch of a bond to one of its atoms is too low, by up to about half where that atom is much the lighter. The layer is held still too, so the stretch of a heavy atom's bond to one of its light atoms can be several times too low. The layer's copies are spectators, and whatever the equation names is added to them. Every structure has that same count, which stay whole on the slab but are arranged anew, and its energy is taken against the layer alone, as its own search arranged it, which needn't be the lowest way. What is added can squeeze the spectators into the rest of a small cell, which can cost more than on a wide face at this coverage. Only a metal atom that is added, bare or in a complex, may bond to spectators, and not if one of its ligands is their like. Any other bond to one counts as another species, and so as another step. Whether such a layer would form, or last at a process's temperature, isn't tested here. Each reactant and product is at its lowest found, in a cell of its own with the whole layer. But SiHCl3* was sought by landing the free molecule, so a lower form may lie behind a barrier. A path may pass through such a form, and the values still count from the given one.", "the_layer_alone_in_rev-vdW-DF2": {"copies_by_their_bonds": {"Cl to 2 Ni": 4, "Cl to 1 Ni and 1 Si": 2}}, "search": "The learned potential PET-MAD began 18 scans and 40 guesses with the bonds half made, tried tops in 96 further arrangements of the spectators, and refined the lowest. DFT tried 3 of its lowest paths, and a lower one may exist. Moves between sites, of the spectators too, are taken to be faster than the step.", "known_errors": ["Against 15 barriers of small molecules on Ru, Rh, Ir and NiAl, derived from measurements (three are those of functionals that match molecular beams, one of them RPBE), the mean absolute error was 0.41 eV (46% of the mean size) in rev-vdW-DF2, 0.50 (55%) in r²SCAN+rVV10, 0.35 (39%) in optB88-vdW and 0.16 (18%) in RPBE. On average rev-vdW-DF2 put the 7 from the gas 0.56 eV (77%) too low, the 5 splittings on the surface 0.29 eV (31%) too low and the 3 recombinations 0.28 eV (22%) too high. In rev-vdW-DF2, 29 differences between them of over 0.2 eV (0.87 on average) were 58% off, and 86% had the right sign. So rev-vdW-DF2 missed our pass mark (0.2 eV and 25%, with differences under 50% off and 85% right in sign). RPBE met it. Trends between faces are barely tested. No measured case had a halogen, a precursor or a large ligand, or was on Mo or a silicide.", "That check is of clean faces. Among spectators only two values were checked, water's binding among O on Ru and CO's barrier to burning among O on Rh (with 0.44 of a layer, against the measured 0.5), and the mean absolute error was 0.18 eV (20% of the mean size) in rev-vdW-DF2, 0.33 (37%) in r²SCAN+rVV10, 0.18 (21%) in optB88-vdW and 0.27 (30%) in RPBE. These are too few for a pass.", "A lower arrangement may exist. A fragment that is no step's reactant has seldom had such a start.", "Of 161 random states and tops on covered faces, a search twice as long from another seed found one lower by over 0.1 eV for 29 (18%), by 1.12 eV at most, and only a higher one for 25. It found one for 1 of the 2 that had none.", "In 14 random cases with no spin in the narrower cells, VASP's r²SCAN+rVV10 gave the saddles' heights over their two ends within 0.008 eV of this program's on average (1.0% of their mean size), and 0.04 eV at worst."], "outcome": "The top is a saddle that was converged on DFT's forces, with a negative curvature along its mode. DFT relaxations from its two sides gave the structures before and after it. Those could stop at 0.05 eV/Å, so either may be a shelf and no true minimum.", "top_above_the_reactants_eV": {"covered": {"r²SCAN+rVV10": 0.9, "optB88-vdW": 0.86, "RPBE": 0.96}, "clean": {"rev-vdW-DF2": 0.26, "r²SCAN+rVV10": 0.28, "optB88-vdW": 0.28, "RPBE": 0.3}}, "top_above_the_free_molecule_eV": {"covered": {"r²SCAN+rVV10": -0.28, "optB88-vdW": -0.07, "RPBE": 1.43, "signs": "differ, but only by RPBE's"}, "clean": {"rev-vdW-DF2": -1.31, "r²SCAN+rVV10": -1.53, "optB88-vdW": -1.24, "RPBE": -0.32}}, "top_above_the_products_eV": {"covered": {"r²SCAN+rVV10": 1.44, "optB88-vdW": 1.19, "RPBE": 1.15}, "clean": {"rev-vdW-DF2": 0.93, "r²SCAN+rVV10": 1.11, "RPBE": 0.74}}, "reaction_energy_eV": {"covered": {"rev-vdW-DF2": -0.4, "r²SCAN+rVV10": -0.53, "optB88-vdW": -0.33, "RPBE": -0.19, "range": "0.34 eV, 94% of their mean size (0.20 eV without RPBE)", "signs": "agree"}, "clean": {"rev-vdW-DF2": -0.68, "r²SCAN+rVV10": -0.83, "optB88-vdW": -0.53, "RPBE": -0.44}}, "rise_of_the_top_from_the_clean_face_eV": {"r²SCAN+rVV10": 1.25, "optB88-vdW": 1.17, "RPBE": 1.75, "signs": "agree"}, "entrance": "PET-MAD pressed the molecule through the layer onto the slab and lifted it off in several ways, and DFT relaxed only the highest point of the lowest one or two, with the height of its centre held and springs that keep its bonds from stretching far, which can raise it. A point whose layer then moved by over 0.8 Å is passed over, so the easiest way in may be lower. It lay 2.5 Å from the slab, and at -0.07 eV against the free molecule in rev-vdW-DF2. So no clear barrier over the gas was seen, but the potential may hide one further in.", "rates": {"about": "By transition-state theory, at kT/h over the highest in free energy of the top and the two sides, with no tunnelling, diffusion or count of equivalent paths. Where two fragments meet, a constant is per site, and is to be multiplied by both coverages. The adsorbate's atoms vibrate harmonically on a rigid slab, with imaginary modes and those under 50 cm⁻¹ raised to that, which understates the entropy of what is loosely bound. They leave out the layer's own vibrations and the entropy of its arrangements.", "°C": [200, 300, 400], "forward": {"rev-vdW-DF2_zero_point_change_to_the_top_eV": 0.0, "rev-vdW-DF2_prefactor_over_the_top_at_300_°C_per_s": "1.6e+12", "log10_rate_constant_per_s": {"rev-vdW-DF2": [3.6, 5.1, 6.1], "r²SCAN+rVV10": [2.6, 4.2, 5.4], "optB88-vdW": [3.0, 4.6, 5.7], "RPBE": [2.0, 3.8, 5.0], "range": [1.6, 1.3, 1.1], "range_without_RPBE": [1.0, 0.9, 0.7]}}, "backward": {"rev-vdW-DF2_zero_point_change_to_the_top_eV": -0.02, "rev-vdW-DF2_prefactor_over_the_top_at_300_°C_per_s": "1.8e+12", "log10_rate_constant_per_s": {"rev-vdW-DF2": [-0.4, 1.8, 3.4], "r²SCAN+rVV10": [-2.9, -0.2, 1.6], "optB88-vdW": [-0.3, 1.9, 3.5], "RPBE": [0.2, 2.3, 3.8], "range": [3.1, 2.5, 2.2], "range_without_RPBE": [2.6, 2.1, 1.9]}}, "from_the_gas": {"about": "Of an ideal gas that is trapped at every collision, and then either leaves or takes this step, on 15 sites a nm². It assumes a free way to where the path begins, which may be a ready hole in the layer, so the real chance may be orders of magnitude lower.", "collisions_per_site_and_s_at_10_Pa": [6900.0, 6300.0, 5800.0], "log10_chance_per_collision_if_the_way_in_is_free": {"rev-vdW-DF2": [-3.6, -3.7, -3.8], "r²SCAN+rVV10": [-1.9, -2.3, -2.5], "optB88-vdW": [-4.1, -4.1, -4.1], "RPBE": [-20.1, -17.3, -15.3], "range": [18.2, 15.0, 12.8], "range_without_RPBE": [2.2, 1.8, 1.6]}}}, "in_rev-vdW-DF2": {"apart": {"SiHCl3*": "Si to 1 Ni; H to 1 Ni; Cl to 1 Ni", "Cl*": "Cl to 2 Ni", "SiHCl2*": "Si to 2 Ni; H to 1 Ni"}, "along_the_path": {"before": {"eV_against_the_top_on_the_structures_mesh": -0.06, "parting_Cl1–Si2_Å": 2.32, "bonded": "Cl to 2 Ni; Si to 1 Ni; H to 1 Ni"}, "top": {"eV_against_the_top_on_the_structures_mesh": 0.0, "parting_Cl1–Si2_Å": 2.59, "bonded": "Cl to 2 Ni; Si to 2 Ni; H to 1 Ni"}, "after": {"eV_against_the_top_on_the_structures_mesh": -0.71, "parting_Cl1–Si2_Å": 4.29, "bonded": "Cl to 2 Ni; Si to 2 Ni; H to 1 Ni"}}, "at_the_top": {"bonds_to_the_slab_Å": {"Cl1–Ni(s)": [2.28, 2.43], "Si2–Ni(s)": [2.24, 2.77], "H3–Ni(s)": [1.54]}, "own_bonds_Å": {"Cl1–Si2": 2.59, "Si2–H3": 1.79, "Si2–Cl4": 2.08, "Si2–Cl5": 2.07}, "bader_charge_e": -0.25, "bader_charges_e": {"Cl1": -0.49, "Si2": 1.9, "H3": -0.28, "Cl4": -0.69, "Cl5": -0.69}, "work_function_eV": {"the_layer_alone": 5.86, "with_it": 5.74}, "wavenumbers_cm-1": "65i 59 81 97 119 138 161 190 241 271 481 504 525 794 1675", "to_the_nearest_spectators_Å": ["Cl4–Cl(l) 3.09", "Cl5–Cl(l) 3.15", "Cl1–Cl(l) 3.39"], "structure_Å": "Cl1 0.00 0.00 1.54; Si2 -1.58 2.04 1.74; H3 -1.97 3.62 1.00; Cl4 -0.09 2.68 3.04; Cl5 -3.09 1.85 3.14; Ni(s) 0.91 0.34 -0.68; Ni(s) -0.77 -1.44 -0.06; Ni(s) -1.72 2.89 -0.33; Ni(s) -3.39 1.04 -0.09; Cl(l) 0.18 5.29 1.41; Cl(l) -4.59 -0.25 1.33; Cl(l) -1.99 -2.74 1.36"}}, "notes": ["In RPBE the reactant lies above the free molecule at this structure, so barriers and rates from that state mean little there."], "doubts": ["Some of these results are doubtful; see the notes after them."], "notes_on_the_results": {"doubts": ["In rev-vdW-DF2 3 of 5 starts of SiHCl3* on the clean face didn't stay as they were. The lowest of those became SiCl3* + H*, 0.17 eV below the given state, which may be short-lived.", "On PET-MAD 28 of 112 starts of SiHCl3* on the clean face broke up, so it may split as it lands. Its state is only the lowest that stayed whole."]}, "run_times": ["a search for a fragment's layers with the learned potential PET-MAD (86 atoms): 2,637 s on 16 vCPUs (AMD EPYC).", "anneals by molecular dynamics, and relaxations with a learned potential, and not DFT (78 atoms): 63 s on one shared H100.", "relaxations with a learned potential, and not DFT (78 atoms): 1 s on one shared H100.", "rev-vdW-DF2 relaxation of a slab in our DFT code, 5 runs (78 atoms): 54 to 101 s each on 16 vCPUs (AMD EPYC, Intel Xeon).", "rev-vdW-DF2 single point on a slab in our DFT code, with a search for lower electronic states, 4 runs (78 to 83 atoms): 24 to 536 s each on 16 vCPUs (AMD EPYC, Intel Xeon).", "a search for a fragment's poses with the learned potential PET-MAD (77 atoms): 508 s on 16 vCPUs (AMD EPYC).", "a search for a step's saddles with the learned potential PET-MAD, 2 runs (77 to 83 atoms): 1,104 to 1,501 s each on 16 vCPUs (AMD EPYC).", "a search for a fragment's poses among spectators with the learned potential PET-MAD (83 atoms): 650 s on 16 vCPUs (Intel Xeon).", "rev-vdW-DF2 search for a saddle and its ends in our DFT code, with the learned potential PET-MAD choosing the steps, 3 runs (83 atoms): 218 to 1,084 s each on 16 vCPUs (AMD EPYC, Intel Xeon).", "r²SCAN+rVV10 single point on a slab in our DFT code, with a search for lower electronic states, 2 runs (78 to 83 atoms): 133 to 142 s each on 16 vCPUs (AMD EPYC).", "optB88-vdW single point on a slab in our DFT code, with a search for lower electronic states, 2 runs (78 to 83 atoms): 64 to 68 s each on 16 vCPUs (AMD EPYC).", "RPBE single point on a slab in our DFT code, with a search for lower electronic states, 2 runs (78 to 83 atoms): 35 to 110 s each on 16 vCPUs (AMD EPYC, Intel Xeon).", "rev-vdW-DF2 force constants of an adsorbate by finite differences in our DFT code (83 atoms): 569 s on 16 vCPUs (Intel Xeon)."]}